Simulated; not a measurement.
{"formula": "Sn", "space_group": "Im-3m", "property": "relaxed structure and formation energy", "method": {"name": "r²SCAN", "program": "dft", "known_error": "On elements in our tests, it missed measured volumes by 1.5% on average. Its competing phases and elements may have used one too. Put on one zero, their energies agreed within 0.13 meV per atom in nine of ten, but about one magnetic run in fifty ended in another state."}, "notes": ["A learned potential took the relaxation's first steps, and DFT finished it. No distortion of lower symmetry was looked for, except any that an order of spins or orbitals brings, so the crystal may be unstable against one.", "The values with spin–orbit coupling rest on a further run, with no atom moved. All the others leave it out.", "The hull is built from a list of measured and predicted phases of these elements, in the same method. Most of those were relaxed by a learned potential and then loosely by DFT, which in a few left the potential's cell as it was.", "The states at the Fermi level are averaged over about 0.1 eV.", "The formation energy is relative to grey Sn.", "r²SCAN puts grey tin, the reference for Sn, about 0.1 eV per atom too far below white tin, the metal (against the real difference in Mehl et al., arXiv:2010.07168). So a metal's formation energy can be about 0.1 eV too high for each Sn atom, as our fit to measured intermetallics also finds, with a wide scatter. That changes its energy above the hull only where elemental Sn is a competing phase."], "caution": "Some of these results are doubtful; see the notes after them.", "structure": {"cell": {"a": 3.772}, "sites": [["Sn", "2a", 0, 0, 0]], "relaxed_in": "r²SCAN", "before_relaxation": {"source": "a calculated one from the Materials Project", "space_group": "Im-3m", "cell": {"a": 3.789}, "sites": [["Sn", "2a", 0, 0, 0]]}}, "values": {"formation_energy_eV_per_atom": 0.246, "energy_above_hull_meV_per_atom": 246, "cohesive_energy_eV_per_atom": 3.01, "band_gap_eV": 0.0, "states_at_fermi_level_per_eV_per_atom": 0.55, "unenhanced_sommerfeld_coefficient_mJ_per_K2_per_mol_of_atoms": 1.3, "density_g_per_cm3": 7.35, "volume_Å3_per_atom": 26.83, "magnetic_order": "none", "formation_energy_with_spin_orbit_eV_per_atom": 0.251, "band_gap_with_spin_orbit_eV": 0.0, "states_at_fermi_level_with_spin_orbit_per_eV_per_atom": 0.56, "dimensions_of_bonding": 3, "is_polar": false, "nearest_neighbours_Å": {"Sn–Sn": 3.27}, "neighbours": {"Sn": "8 Sn at 3.27 Å [cube]"}}, "measured": ["Measured on Sn (white, I41/amd): Sommerfeld coefficient 1.75 mJ/(K²·mol of atoms).", "Measured on Sn (I41/amd): Sommerfeld coefficient 1.84 mJ/(K²·mol of atoms) (rough value, low-temperature heat capacity).", "Measured on Sn (phase not stated): Sommerfeld coefficient 1.78 mJ/(K²·mol of atoms) (extrapolated to 0 K).", "Measured on Sn (α, Fd-3m): band gap 0.0 eV (0 K).", "Measured on Sn (Fd-3m): band gap 0 eV (at an unstated temperature).", "Measured on Sn (I41/amd): cohesive energy 3.13 eV per atom (0 K).", "Measured on Sn (I41/amd): cohesive energy 303 kJ/mol (atomisation enthalpy).", "Measured on Sn (I41/amd): cohesive energy 3.13 eV per atom.", "Measured on Sn (β (white), I41/amd): density 7.31 g/cm³ (293 K).", "Measured on Sn (white tin (β, body-centred tetragonal), I41/amd): density 7.3 g/cm³.", "Measured on Sn (A5, I41/amd): density 7.3 g/cm³ (298 K).", "Measured on Sn (grey, Fd-3m): formation enthalpy -2.09 kJ/mol (298 K, relative to white Sn).", "Measured on Sn (gray, Fd-3m): formation enthalpy -2 kJ/mol (298.15 K).", "Measured on Sn (gray, Fd-3m): formation enthalpy -0.5 kcal/mol (298 K).", "Measured on Sn (I41/amd): volume 27.06 Å³/atom (298 K, diffraction)."], "notes_on_the_results": {"notes": ["In a separate calculation of its elastic constants at 0 K, a strain lowered the structure's energy, so it came out mechanically unstable. These values are for it undistorted.", "Another structure of this formula, a measured one (COD 9008568) in space group Fd-3m, lies 246 meV per atom below the crystal. That structure has a formation energy of 0.000 eV per atom and 35.6 Å³ per atom, and is listed with 2 atoms in its primitive cell. On its own mesh of k-points, that structure's gap is zero in r²SCAN.", "No moments survive from a start with parallel spins."]}, "run_times": {"relaxation_and_ground_state": ["r²SCAN single point (1 atom, 7×7×7 k-mesh, spin-polarised): 3 s on 4 vCPUs (AMD EPYC).", "r²SCAN relaxation, 2 runs (1 atom): 4 s (15×15×15 k-mesh, 5 steps) and 6 s (20×20×20 k-mesh, 4 steps) on 4 vCPUs (AMD EPYC).", "r²SCAN single point with band energies (1 atom, 12×12×12 k-mesh, bands at 256 k-points): 4 s on 4 vCPUs (AMD EPYC).", "r²SCAN single point with density of states (1 atom, 18×18×18 k-mesh): 4 s on 4 vCPUs (AMD EPYC).", "r²SCAN+SOC single point with density of states (1 atom, 18×18×18 k-mesh): 7 s on 4 vCPUs (AMD EPYC).", "Together these used 1.9 vCPU-minutes."]}}